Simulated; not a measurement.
{"formula": "C10H20O2", "space_group": "P2_1", "property": "refractive index and optical absorption", "method": {"name": "r²SCAN+rVV10 by independent particles, moved to HSE06's gap, without excitons, local fields, phonons or spin–orbit coupling", "program": "dft", "known_error": "In our tests on three crystals of molecules or rare-gas atoms the refractive index was 6 to 9% too high, partly because their relaxed cells are denser than the measured ones."}, "notes": ["The onsets rest on HSE06's gap, which is too narrow in such crystals, and leave out excitons, which lower a real edge and so take back much of that error, or reverse it. In our two tests, that gap lay 0.3 and 0.4 eV above the measured edge of absorption.", "Coordinates of k are in the reciprocal axes of the conventional cell.", "The remaining notes are on the crystal's structure and ground state.", "In a crystal of molecules, the gap in r²SCAN+rVV10 was typically 35 to 45% narrower than by G₀W₀ in our tests."], "structure": {"cell": {"a": 8.284, "b": 6.473, "c": 9.412, "beta": 107.88}, "sites": [["C", "2a", -0.0076, -0.0008, 0.2245], ["C", "2a", 0.1143, 0.2138, 0.4527], ["C", "2a", 0.1562, 0.0764, 0.3369], ["C", "2a", 0.2509, 0.4103, 0.2362], ["C", "2a", 0.2762, 0.178, 0.2598], ["C", "2a", 0.3273, 0.0487, 0.8386], ["C", "2a", 0.3699, 0.5, 0.1569], ["C", "2a", 0.4155, 0.727, 0.7303], ["C", "2a", 0.4442, 0.9586, 0.7577], ["C", "2a", 0.4626, 0.1345, 0.3452], ["H", "2a", 0.017, 0.3862, 0.9764], ["H", "2a", 0.0765, 0.6277, 0.8429], ["H", "2a", 0.0455, 0.1269, 0.5152], ["H", "2a", 0.0347, 0.3432, 0.3982], ["H", "2a", 0.089, 0.4313, 0.7153], ["H", "2a", 0.0576, 0.6004, 0.1522], ["H", "2a", 0.2214, 0.9375, 0.3942], ["H", "2a", 0.1939, 0.0216, 0.7777], ["H", "2a", 0.2282, 0.2768, 0.5334], ["H", "2a", 0.2492, 0.1075, 0.1487], ["H", "2a", 0.2777, 0.4862, 0.3457], ["H", "2a", 0.284, 0.6987, 0.6625], ["H", "2a", 0.3461, 0.2153, 0.8548], ["H", "2a", 0.3521, 0.9774, 0.9488], ["H", "2a", 0.3389, 0.4305, 0.0453], ["H", "2a", 0.3465, 0.6665, 0.1412], ["H", "2a", 0.4164, 0.0337, 0.6481], ["H", "2a", 0.4326, 0.6499, 0.8379], ["H", "2a", 0.4811, 0.967, 0.3575], ["H", "2a", 0.4918, 0.1972, 0.4588], ["O", "2a", 0.0284, 0.8456, 0.1302], ["O", "2a", 0.0776, 0.4489, 0.1531]], "relaxed_in": "r²SCAN+rVV10", "starting_structure": "a measured one from the Crystallography Open Database"}, "values": {"refractive_index_at_long_wavelengths": 1.58, "electronic_permittivity": 2.49, "refractive_index_at_589_nm": 1.59, "refractive_index_at_589_nm_by_polarisation": {"along a": 1.58, "along b": 1.59, "perpendicular to the ab plane": 1.6}, "birefringence_at_long_wavelengths": 0.014, "birefringence_at_589_nm": 0.014, "abbe_number": 71, "onset_of_direct_absorption_at_1_per_μm_eV": 7.22, "onset_above_band_gap_eV": 0.01, "onset_of_direct_absorption_at_10_per_μm_eV": 8.2, "direct_absorption_at_589_nm_per_μm": 0, "efficiency_of_an_ideal_solar_cell_0.5_μm_thick_by_direct_absorption_percent": 0.0}, "ground_state": {"method": "r²SCAN+rVV10", "program": "dft", "energy_above_hull_meV_per_atom": 76, "magnetic_order": "none"}, "notes_on_the_results": {"notes": ["Every transition is moved up by 1.18 eV, which makes the least direct gap 7.22 eV, as in HSE06. That is also its band gap.", "The transition across r²SCAN+rVV10's least direct gap, at a point near k = (0, 0.39, 0.5), is weak: its Kane energy 2|p|²/m is 0.35 eV, as a mean over polarisations. That is summed over the 2 transitions within about 0.03 eV of the lowest. The first transition at that point whose mean Kane energy is 1 eV or more lies 1.59 eV higher.", "Some polarisation reaches 1 per μm at 7.22 eV, and at 7.45 eV all of them do, a spread of 0.23 eV. The first polarisation lies perpendicular to the bc plane and the last at 6° from c, 86° apart.", "The remaining notes are on the crystal's structure and ground state.", "Its volume ends 8% smaller than in the measured structure from which it began. The calculation leaves out thermal and zero-point expansion."]}, "run_times": {"this_property": ["HSE06 single point with band energies (64 atoms, 12 k-points, bands at 11 k-points): 72 s on 16 vCPUs (Intel Xeon).", "r²SCAN+rVV10 single point with independent-particle optics (64 atoms, 36 k-points, 18-point k-mesh for the optics, 212 bands, k·p interpolation between the k-points): 51 s on 16 vCPUs (Intel Xeon).", "r²SCAN+rVV10 single point with independent-particle optics (64 atoms, 36 k-points, 1 k-point for the optics, 100 empty bands): 21 s on 16 vCPUs (AMD EPYC).", "Together these used 38 vCPU-minutes."]}}